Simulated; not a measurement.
{"material": "MgAu on 6H-SiC(000-1)", "family": "contacts to silicon carbide", "design": {"semiconductor": "6H-SiC", "face": "(000-1)", "contact": "MgAu"}, "name": "MgAu on 6H-SiC(000-1)", "semiconductor": "6H-SiC", "semiconductor_face": "(000-1)", "contact": "MgAu", "contact_structure": "relaxed from COD 1510230", "contact_space_group": "Pm-3m", "spin": "none, so any magnetic order is left out", "terminating_element": null, "segregated_element": null, "method": "Periodic cells of alternating semiconductor and contact, each with two interfaces and its own orientation of the contact, which takes the strain. The learned potential PET-MAD chose each cell's endings and arrangement. Our DFT code then relaxed all but the semiconductor's middle in r²SCAN (PAW, 480 eV). A barrier joins r²SCAN's Fermi level to the bulk's HSE06 band edges through the electrostatic potential in that middle, with spin–orbit coupling in the valence edge. It is the named face's, and the interface energy is the mean of that face's and the opposite one's. The interface energy is against the bulk semiconductor and the strained contact, whose strain energy is the learned potential's, at the chemical potentials given, which are in the middle of any range that is left free, and against the pure element for any added atoms. That with no reservoir has each cell at the potentials that favour it least, of those that the two crystals allow. A relaxation has settled once its forces are under 0.12 eV/Å and the next step promises under 0.03 eV, or once they are under 0.35 eV/Å and two steps have gained under 0.03 eV.", "check_against_measurements": {"summary": "This method failed its comparison with measurements on such contacts. Against 8 published barriers of cleanly laid or reacted contacts on bare 6H-SiC, it was 0.39 eV off (root mean square), and 0.18 eV too high on average. Seven more, on oxygen-covered 3C-SiC, were 0.71 eV too low. Over all 15, the difference between two contacts was 0.51 eV off, which is worse than the 0.41 eV of predicting none, and had the right sign in only 12 of 23 pairs that differ by 0.2 eV or more. Most compounds, and interface energies, are unchecked. The calculated gaps are 0.11 to 0.14 eV under the measured ones in Hara's thesis (Kyoto University). So these values are this method's, and aren't known to be a real contact's.", "properties": {}}, "notes": ["on this polar face the barrier is rough, as the potential's slope in the semiconductor's middle is followed in a straight line to the face", "every interface is clean and at 0 K; the search lets the outer 3 to 4 Å of each crystal mix, which for a reactive metal can take up most or all of the contact, as that may be only 11 Å thick", "the search is short and can miss the lowest arrangement, and the barriers have no image lowering or band bending", "the k-mesh is shifted to leave out the zone's centre, so states at a band's very edge aren't sampled; a negative barrier means that the Fermi level lies in the band, and its size is rough", "VASP supplied the band edges' small steps from the k-mesh to the true extrema, and the spin–orbit shift", "the search could add or remove outer atoms, so the element that meets the contact needn't be the one that usually ends this face"], "electron_barrier_eV": 2.2, "hole_barrier_eV": 0.71, "hse06_band_gap_eV": 2.91, "interface_energy_J_per_m2": 2.04, "interface_energy_with_no_reservoir_J_per_m2": 2.22, "values_are": "means over the cells", "cells_without_a_result": 0, "barrier_standard_error_eV": 0.19, "barrier_standard_error_is": "from the 0.27 eV by which such a contact's cells usually scatter", "chemical_potentials_against_the_elements_eV": {"Si": -0.36, "C": -0.36, "Mg": -0.61, "Au": -0.61}, "cells": [{"contact_face": "(111)", "contact_strains_percent": [1.6, 1.6], "area_angstrom2": 57.4, "formula": "C63Au21Mg23Si63", "electron_barrier_eV": 2.27, "hole_barrier_eV": 0.64, "interface_energy_J_per_m2": 2.01, "rough_electron_barrier_at_the_opposite_face_eV": 1.17, "k_mesh": [4, 4, 1], "largest_force_eV_per_angstrom": 0.086, "relaxation_settled": true, "thickest_mixed_layer_angstrom": 0.0, "contact_atoms": 44, "contact_atoms_over_3.6_angstrom_from_the_semiconductors": 30, "structure_from_the_learned_potential": {"lattice_angstrom": [[6.153, 5.329, 0.0], [-7.692, 2.664, 0.0], [-4.098, -0.052, 37.223]], "species": ["Mg", "Mg", "Mg", "Au", "Au", "Au", "Mg", "Mg", "Mg", "Au", "Au", "Au", "Si", "Si", "Si", "Si", "Si", "Si", "Si", "C", "C", "C", "C", "C", "C", "C", "Si", "Si", "Si", "Si", "Si", "Si", "Si", "C", "C", "C", "C", "C", "C", "C", "Si", "Si", "Si", "Si", "Si", "Si", "Si", "C", "C", "C", "C", "C", "C", "C", "Si", "Si", "Si", "Si", "Si", "Si", "Si", "C", "C", "C", "C", "C", "C", "C", "Si", "Si", "Si", "Si", "Si", "Si", "Si", "C", "C", "C", "C", "C", "C", "C", "Si", "Si", "Si", "Si", "Si", "Si", "Si", "C", "C", "C", "C", "C", "C", "C", "Si", "Si", "Si", "Si", "Si", "Si", "Si", "C", "C", "C", "C", "C", "C", "C", "Si", "Si", "Si", "Si", "Si", "Si", "Si", "C", "C", "C", "C", "C", "C", "C", "Si", "Si", "Si", "Si", "Si", "Si", "Si", "C", "C", "C", "C", "C", "C", "C", "Mg", "Mg", "Mg", "Mg", "Mg", "Au", "Au", "Au", "Au", "Mg", "Mg", "Mg", "Au", "Au", "Mg", "Mg", "Mg", "Au", "Au", "Au", "Mg", "Mg", "Mg", "Au", "Au", "Au", "Mg", "Mg", "Mg", "Au", "Au", "Au"], "cartesian_positions_angstrom": [[-4.643, 4.473, -15.419], [0.012, 5.345, -15.237], [-1.551, 0.892, -15.194], [-2.561, 6.259, -14.146], [-4.072, 1.765, -14.122], [0.451, 2.661, -14.094], [-6.669, 2.666, -13.264], [-2.066, 3.573, -13.232], [2.564, 4.451, -13.283], [-4.632, 4.455, -12.815], [0.01, 5.337, -12.528], [-1.535, 0.896, -12.425], [0.01, 7.049, -10.454], [1.486, 4.461, -10.451], [-1.494, 4.482, -10.449], [-4.613, 4.442, -10.429], [-0.062, 1.736, -10.375], [4.608, 4.518, -10.372], [-3.009, 1.745, -10.372], [-6.163, 3.533, -9.826], [3.063, 3.574, -9.823], [-3.053, 3.557, -9.822], [-1.559, 6.241, -9.772], [-0.007, 3.528, -9.775], [1.566, 6.227, -9.774], [-1.538, 0.891, -9.59], [-6.156, 3.542, -7.898], [3.068, 3.562, -7.897], [-3.065, 3.558, -7.897], [-1.546, 6.226, -7.878], [-0.001, 3.544, -7.879], [1.549, 6.222, -7.878], [-1.537, 0.889, -7.763], [-3.085, 5.333, -7.274], [1.541, 2.656, -7.275], [-4.608, 2.672, -7.275], [0.0, 5.33, -7.275], [-1.523, 7.988, -7.227], [3.065, 5.321, -7.227], [-1.54, 2.681, -7.227], [-4.611, 2.669, -5.361], [-3.08, 5.331, -5.361], [-1.538, 2.675, -5.338], [0.002, 5.33, -5.362], [0.01, -0.004, -5.337], [1.541, 2.661, -5.361], [3.069, 5.325, -5.337], [-6.148, 3.554, -4.722], [3.075, 3.549, -4.722], [-3.079, 3.558, -4.722], [-1.538, 6.211, -4.724], [-1.538, 0.889, -4.721], [0.006, 3.555, -4.724], [1.534, 6.222, -4.724], [-6.153, 3.553, -2.831], [3.077, 3.553, -2.831], [-3.077, 3.553, -2.831], [-1.538, 6.217, -2.831], [-1.538, 0.888, -2.831], [0.0, 3.553, -2.831], [1.538, 6.217, -2.831], [0.0, 1.776, -2.204], [1.538, 4.441, -2.204], [-4.615, 4.441, -2.204], [4.615, 4.441, -2.204], [-3.077, 1.776, -2.204], [-1.538, 4.441, -2.204], [0.0, 7.105, -2.204], [0.0, 1.776, -0.317], [1.538, 4.441, -0.317], [-4.615, 4.441, -0.317], [4.615, 4.441, -0.317], [-3.077, 1.776, -0.317], [-1.538, 4.441, -0.317], [0.0, 7.105, -0.317], [-4.615, 2.664, 0.307], [-3.077, 5.329, 0.307], [-1.538, 2.664, 0.307], [0.0, 5.329, 0.307], [0.0, 0.0, 0.307], [1.538, 2.664, 0.307], [3.077, 5.329, 0.307], [-4.615, 2.664, 2.2], [-3.077, 5.329, 2.2], [-1.538, 2.664, 2.2], [0.0, 5.329, 2.2], [0.0, 0.0, 2.2], [1.538, 2.664, 2.2], [3.077, 5.329, 2.2], [0.0, 1.776, 2.831], [1.538, 4.441, 2.831], [-4.615, 4.441, 2.831], [4.615, 4.441, 2.831], [-3.077, 1.776, 2.831], [-1.538, 4.441, 2.831], [0.0, 7.105, 2.831], [0.004, 1.777, 4.726], [1.537, 4.439, 4.724], [-4.614, 4.434, 4.726], [4.615, 4.438, 4.724], [-3.076, 1.775, 4.724], [-1.538, 4.439, 4.727], [-0.004, 7.105, 4.726], [-6.153, 3.55, 5.354], [3.076, 3.545, 5.341], [-3.075, 3.548, 5.351], [-1.542, 6.214, 5.351], [-1.534, 0.888, 5.34], [0.001, 3.553, 5.351], [1.534, 6.218, 5.34], [3.072, 3.537, 7.236], [-1.526, 0.887, 7.236], [1.53, 6.223, 7.236], [-3.072, 3.541, 7.253], [0.004, 3.557, 7.253], [-1.548, 6.214, 7.253], [-6.154, 3.549, 7.259], [3.076, 5.325, 7.796], [-3.085, 5.314, 7.864], [-0.006, 5.338, 7.863], [-1.525, 2.659, 7.864], [-1.541, 7.984, 7.869], [-4.61, 2.662, 7.868], [1.534, 2.666, 7.868], [3.077, 5.325, 9.665], [-3.11, 5.287, 9.783], [-1.487, 2.65, 9.784], [-0.015, 5.375, 9.784], [-7.676, 2.665, 9.798], [-4.625, 2.672, 9.796], [1.535, 2.646, 9.797], [3.072, 3.579, 10.373], [1.568, 6.204, 10.373], [-1.561, 0.865, 10.373], [-6.152, 3.549, 10.382], [-3.04, 3.517, 10.428], [0.01, 3.597, 10.428], [-1.584, 6.198, 10.429], [1.57, 4.408, 11.841], [-3.117, 1.763, 11.841], [4.626, 4.474, 11.839], [-1.534, 4.437, 12.033], [-6.14, 3.55, 12.541], [0.436, 6.288, 13.716], [-4.115, 5.212, 13.712], [-0.901, 1.816, 13.683], [3.091, 5.33, 14.01], [1.058, 3.535, 14.681], [-3.609, 2.648, 14.688], [-2.042, 7.12, 14.682], [-1.531, 4.434, 14.977], [-6.148, 3.543, 15.369], [-4.063, 5.306, 16.427], [-1.051, 1.796, 16.373], [0.481, 6.172, 16.433], [-3.615, 2.596, 17.426], [-2.094, 7.133, 17.417], [1.067, 3.528, 17.41], [3.06, 5.3, 18.199], [-1.542, 4.429, 18.113], [-6.155, 3.526, 18.245], [-4.085, 5.278, 19.2], [-1.036, 1.784, 19.103], [0.48, 6.185, 19.214], [-3.598, 2.628, 20.236], [-2.06, 7.105, 20.225], [1.021, 3.499, 20.215], [3.028, 5.264, 20.981], [-1.541, 4.455, 20.913], [-6.119, 3.499, 21.061]]}, "structure_relaxed_in_r2scan": {"lattice_angstrom": [[6.153, 5.329, 0.0], [-7.692, 2.664, 0.0], [-4.102, 0.075, 37.245]], "species": ["Mg", "Mg", "Mg", "Au", "Au", "Au", "Mg", "Mg", "Mg", "Au", "Au", "Au", "Si", "Si", "Si", "Si", "Si", "Si", "Si", "C", "C", "C", "C", "C", "C", "C", "Si", "Si", "Si", "Si", "Si", "Si", "Si", "C", "C", "C", "C", "C", "C", "C", "Si", "Si", "Si", "Si", "Si", "Si", "Si", "C", "C", "C", "C", "C", "C", "C", "Si", "Si", "Si", "Si", "Si", "Si", "Si", "C", "C", "C", "C", "C", "C", "C", "Si", "Si", "Si", "Si", "Si", "Si", "Si", "C", "C", "C", "C", "C", "C", "C", "Si", "Si", "Si", "Si", "Si", "Si", "Si", "C", "C", "C", "C", "C", "C", "C", "Si", "Si", "Si", "Si", "Si", "Si", "Si", "C", "C", "C", "C", "C", "C", "C", "Si", "Si", "Si", "Si", "Si", "Si", "Si", "C", "C", "C", "C", "C", "C", "C", "Si", "Si", "Si", "Si", "Si", "Si", "Si", "C", "C", "C", "C", "C", "C", "C", "Mg", "Mg", "Mg", "Mg", "Mg", "Au", "Au", "Au", "Au", "Mg", "Mg", "Mg", "Au", "Au", "Mg", "Mg", "Mg", "Au", "Au", "Au", "Mg", "Mg", "Mg", "Au", "Au", "Au", "Mg", "Mg", "Mg", "Au", "Au", "Au"], "cartesian_positions_angstrom": [[-4.653, 4.418, -15.462], [-0.002, 5.294, -15.198], [-1.548, 0.839, -15.149], [-2.604, 6.182, -14.305], [-4.106, 1.806, -14.284], [0.533, 2.614, -14.279], [-6.744, 2.626, -13.183], [-2.016, 3.539, -13.152], [2.562, 4.483, -13.19], [-4.642, 4.419, -12.812], [0.005, 5.352, -12.455], [-1.563, 0.921, -12.391], [0.009, 7.066, -10.45], [1.501, 4.469, -10.438], [-1.498, 4.488, -10.424], [-4.613, 4.455, -10.43], [-0.06, 1.748, -10.379], [4.613, 4.52, -10.358], [-3.01, 1.756, -10.376], [-6.162, 3.547, -9.825], [3.072, 3.577, -9.817], [-3.057, 3.564, -9.821], [-1.557, 6.247, -9.764], [-0.004, 3.537, -9.776], [1.568, 6.236, -9.772], [-1.535, 0.897, -9.6], [-6.158, 3.55, -7.9], [3.073, 3.566, -7.891], [-3.067, 3.559, -7.894], [-1.547, 6.23, -7.871], [-0.002, 3.548, -7.877], [1.551, 6.227, -7.879], [-1.537, 0.892, -7.772], [-3.083, 5.334, -7.265], [1.541, 2.663, -7.271], [-4.611, 2.676, -7.271], [0.002, 5.334, -7.273], [-1.524, 7.994, -7.225], [3.067, 5.325, -7.224], [-1.54, 2.683, -7.228], [-4.613, 2.67, -5.361], [-3.08, 5.331, -5.358], [-1.54, 2.676, -5.34], [0.001, 5.332, -5.362], [0.011, -0.001, -5.339], [1.54, 2.664, -5.36], [3.069, 5.325, -5.339], [-6.148, 3.556, -4.724], [3.076, 3.55, -4.723], [-3.08, 3.557, -4.724], [-1.539, 6.215, -4.726], [-1.538, 0.89, -4.724], [0.005, 3.557, -4.727], [1.535, 6.223, -4.726], [-6.153, 3.553, -2.831], [3.077, 3.553, -2.831], [-3.077, 3.553, -2.831], [-1.538, 6.217, -2.831], [-1.538, 0.888, -2.831], [0.0, 3.553, -2.831], [1.538, 6.217, -2.831], [0.0, 1.776, -2.204], [1.538, 4.441, -2.204], [-4.615, 4.441, -2.204], [4.615, 4.441, -2.204], [-3.077, 1.776, -2.204], [-1.538, 4.441, -2.204], [0.0, 7.105, -2.204], [0.0, 1.776, -0.317], [1.538, 4.441, -0.317], [-4.615, 4.441, -0.317], [4.615, 4.441, -0.317], [-3.077, 1.776, -0.317], [-1.538, 4.441, -0.317], [0.0, 7.105, -0.317], [-4.615, 2.664, 0.307], [-3.077, 5.329, 0.307], [-1.538, 2.664, 0.307], [0.0, 5.329, 0.307], [0.0, 0.0, 0.307], [1.538, 2.664, 0.307], [3.077, 5.329, 0.307], [-4.615, 2.664, 2.2], [-3.077, 5.329, 2.2], [-1.538, 2.664, 2.2], [0.0, 5.329, 2.2], [0.0, 0.0, 2.2], [1.538, 2.664, 2.2], [3.077, 5.329, 2.2], [0.0, 1.776, 2.831], [1.538, 4.441, 2.831], [-4.615, 4.441, 2.831], [4.615, 4.441, 2.831], [-3.077, 1.776, 2.831], [-1.538, 4.441, 2.831], [0.0, 7.105, 2.831], [0.004, 1.777, 4.723], [1.539, 4.44, 4.722], [-4.614, 4.435, 4.723], [4.615, 4.438, 4.722], [-3.076, 1.775, 4.722], [-1.538, 4.439, 4.725], [-0.004, 7.105, 4.723], [-6.153, 3.551, 5.35], [3.077, 3.546, 5.338], [-3.074, 3.548, 5.348], [-1.542, 6.214, 5.348], [-1.534, 0.888, 5.338], [0.003, 3.554, 5.348], [1.535, 6.218, 5.338], [3.072, 3.536, 7.227], [-1.524, 0.886, 7.227], [1.532, 6.224, 7.227], [-3.072, 3.542, 7.243], [0.007, 3.556, 7.244], [-1.546, 6.214, 7.244], [-6.152, 3.549, 7.249], [3.078, 5.324, 7.791], [-3.085, 5.313, 7.861], [-0.004, 5.339, 7.859], [-1.523, 2.658, 7.859], [-1.539, 7.985, 7.866], [-4.608, 2.662, 7.866], [1.536, 2.664, 7.868], [3.078, 5.321, 9.652], [-3.107, 5.287, 9.766], [-1.485, 2.65, 9.762], [-0.014, 5.371, 9.762], [-7.668, 2.664, 9.78], [-4.629, 2.673, 9.782], [1.536, 2.637, 9.786], [3.076, 3.576, 10.368], [1.568, 6.201, 10.363], [-1.559, 0.865, 10.358], [-6.15, 3.545, 10.375], [-3.036, 3.516, 10.42], [0.01, 3.594, 10.417], [-1.58, 6.194, 10.418], [1.557, 4.407, 11.8], [-3.103, 1.755, 11.791], [4.638, 4.472, 11.803], [-1.523, 4.43, 11.971], [-6.157, 3.494, 12.519], [0.45, 6.252, 13.719], [-4.114, 5.195, 13.737], [-0.903, 1.732, 13.67], [3.079, 5.285, 14.006], [1.053, 3.49, 14.667], [-3.606, 2.622, 14.678], [-2.034, 7.083, 14.661], [-1.513, 4.38, 14.937], [-6.135, 3.491, 15.422], [-4.063, 5.32, 16.445], [-1.042, 1.813, 16.361], [0.469, 6.153, 16.45], [-3.608, 2.622, 17.42], [-2.081, 7.13, 17.391], [1.04, 3.523, 17.411], [3.05, 5.301, 18.278], [-1.545, 4.444, 18.207], [-6.154, 3.548, 18.3], [-4.103, 5.312, 19.22], [-1.045, 1.788, 19.062], [0.472, 6.247, 19.239], [-3.603, 2.685, 20.208], [-2.081, 7.148, 20.195], [1.003, 3.551, 20.188], [3.003, 5.313, 21.151], [-1.559, 4.57, 21.139], [-6.128, 3.538, 21.247]]}}, {"contact_face": "(111)", "contact_strains_percent": [-0.2, -0.2], "area_angstrom2": 73.8, "formula": "C72Au28Mg28Si77", "electron_barrier_eV": 2.12, "hole_barrier_eV": 0.78, "interface_energy_J_per_m2": 2.07, "rough_electron_barrier_at_the_opposite_face_eV": 1.12, "k_mesh": [4, 4, 1], "largest_force_eV_per_angstrom": 0.095, "relaxation_settled": true, "thickest_mixed_layer_angstrom": 0.0, "contact_atoms": 56, "contact_atoms_over_3.6_angstrom_from_the_semiconductors": 38, "structure_from_the_learned_potential": {"lattice_angstrom": [[9.23, 0.0, 0.0], [4.615, 7.993, 0.0], [0.773, 2.866, 35.347]], "species": ["Mg", "Mg", "Mg", "Mg", "Au", "Au", "Au", "Au", "Mg", "Mg", "Mg", "Mg", "Au", "Au", "Au", "Au", "Si", "Si", "Si", "Si", "Si", "Si", "Si", "Si", "Si", "C", "C", "C", "C", "C", "C", "C", "C", "C", "Si", "Si", "Si", "Si", "Si", "Si", "Si", "Si", "Si", "C", "C", "C", "C", "C", "C", "C", "C", "C", "Si", "Si", "Si", "Si", "Si", "Si", "Si", "Si", "Si", "C", "C", "C", "C", "C", "C", "C", "C", "C", "Si", "Si", "Si", "Si", "Si", "Si", "Si", "Si", "Si", "C", "C", "C", "C", "C", "C", "C", "C", "C", "Si", "Si", "Si", "Si", "Si", "Si", "Si", "Si", "Si", "C", "C", "C", "C", "C", "C", "C", "C", "C", "Si", "Si", "Si", "Si", "Si", "Si", "Si", "Si", "Si", "C", "C", "C", "C", "C", "C", "C", "C", "C", "Si", "Si", "Si", "Si", "Si", "Si", "Si", "Si", "Si", "C", "C", "C", "C", "C", "C", "C", "C", "C", "Si", "Si", "Si", "Si", "Si", "Si", "Si", "Si", "Si", "C", "C", "C", "C", "C", "C", "C", "C", "C", "Si", "Si", "Si", "Si", "Si", "Mg", "Mg", "Mg", "Mg", "Au", "Au", "Au", "Au", "Mg", "Mg", "Mg", "Mg", "Au", "Au", "Au", "Au", "Mg", "Mg", "Mg", "Mg", "Au", "Au", "Au", "Au", "Mg", "Mg", "Mg", "Mg", "Au", "Au", "Au", "Au", "Mg", "Mg", "Mg", "Mg", "Au", "Au", "Au", "Au"], "cartesian_positions_angstrom": [[12.31, 7.308, -15.5], [5.415, 3.153, -15.323], [9.976, 3.16, -15.347], [7.698, 7.193, -15.259], [3.076, 1.825, -14.564], [5.288, 5.756, -14.334], [10.097, 5.749, -14.3], [7.701, 2.094, -14.123], [5.502, 0.547, -13.4], [0.676, 0.554, -13.393], [3.085, 4.29, -13.212], [7.685, 4.946, -13.134], [12.321, 7.008, -12.863], [5.529, 3.23, -12.545], [9.858, 3.24, -12.549], [7.706, 7.814, -12.46], [12.308, 7.111, -10.474], [10.731, 4.383, -10.431], [4.654, 4.383, -10.429], [6.216, 7.134, -10.418], [9.168, 7.134, -10.417], [3.079, 1.701, -10.432], [6.123, 1.839, -10.406], [9.261, 1.841, -10.408], [7.692, 4.445, -10.328], [4.636, 6.207, -9.861], [10.748, 6.208, -9.864], [7.692, 0.914, -9.854], [3.077, 3.522, -9.828], [1.523, 0.9, -9.744], [4.632, 0.899, -9.741], [7.692, 6.218, -9.698], [9.218, 3.566, -9.668], [6.166, 3.565, -9.667], [4.626, 6.214, -7.921], [10.758, 6.214, -7.922], [7.693, 0.899, -7.913], [3.077, 3.541, -7.901], [1.536, 0.894, -7.862], [4.618, 0.894, -7.86], [7.692, 6.22, -7.833], [9.23, 3.556, -7.814], [6.155, 3.556, -7.813], [3.077, 5.329, -7.306], [10.778, 7.989, -7.283], [13.836, 7.989, -7.282], [3.077, 0.009, -7.242], [1.546, 2.666, -7.241], [4.608, 2.666, -7.24], [9.238, 5.339, -7.234], [6.146, 5.339, -7.233], [7.692, 2.654, -7.228], [-0.004, -0.002, -5.365], [1.544, 2.666, -5.345], [3.078, 5.33, -5.377], [3.078, 0.003, -5.345], [4.611, 2.666, -5.345], [6.149, 5.335, -5.342], [6.159, -0.003, -5.366], [7.693, 2.658, -5.338], [9.236, 5.335, -5.342], [7.692, 0.883, -4.724], [9.232, 3.554, -4.72], [10.776, 6.218, -4.728], [1.535, 0.886, -4.725], [3.077, 3.559, -4.723], [4.609, 6.218, -4.728], [4.62, 0.886, -4.725], [6.153, 3.553, -4.72], [7.692, 6.219, -4.719], [7.692, 0.888, -2.831], [9.23, 3.553, -2.831], [10.768, 6.217, -2.831], [1.538, 0.888, -2.831], [3.077, 3.553, -2.831], [4.615, 6.217, -2.831], [4.615, 0.888, -2.831], [6.153, 3.553, -2.831], [7.692, 6.217, -2.831], [6.153, 1.776, -2.204], [7.692, 4.441, -2.204], [9.23, 7.105, -2.204], [9.23, 1.776, -2.204], [10.768, 4.441, -2.204], [12.307, 7.105, -2.204], [3.077, 1.776, -2.204], [4.615, 4.441, -2.204], [6.153, 7.105, -2.204], [6.153, 1.776, -0.317], [7.692, 4.441, -0.317], [9.23, 7.105, -0.317], [9.23, 1.776, -0.317], [10.768, 4.441, -0.317], [12.307, 7.105, -0.317], [3.077, 1.776, -0.317], [4.615, 4.441, -0.317], [6.153, 7.105, -0.317], [0.0, 0.0, 0.307], [1.538, 2.664, 0.307], [3.077, 5.329, 0.307], [3.077, 0.0, 0.307], [4.615, 2.664, 0.307], [6.153, 5.329, 0.307], [6.153, 0.0, 0.307], [7.692, 2.664, 0.307], [9.23, 5.329, 0.307], [0.0, 0.0, 2.2], [1.538, 2.664, 2.2], [3.077, 5.329, 2.2], [3.077, 0.0, 2.2], [4.615, 2.664, 2.2], [6.153, 5.329, 2.2], [6.153, 0.0, 2.2], [7.692, 2.664, 2.2], [9.23, 5.329, 2.2], [6.153, 1.776, 2.831], [7.692, 4.441, 2.831], [9.23, 7.105, 2.831], [9.23, 1.776, 2.831], [10.768, 4.441, 2.831], [12.307, 7.105, 2.831], [3.077, 1.776, 2.831], [4.615, 4.441, 2.831], [6.153, 7.105, 2.831], [6.153, 1.76, 4.73], [7.695, 4.44, 4.718], [9.222, 7.113, 4.731], [9.243, 1.764, 4.73], [10.768, 4.453, 4.714], [12.314, 7.113, 4.731], [3.064, 1.764, 4.73], [4.611, 4.439, 4.718], [6.153, 7.102, 4.735], [7.702, 0.895, 5.363], [9.234, 3.554, 5.319], [10.768, 6.234, 5.34], [1.538, 0.868, 5.366], [3.072, 3.554, 5.318], [4.617, 6.205, 5.362], [4.604, 0.895, 5.363], [6.153, 3.545, 5.331], [7.689, 6.205, 5.362], [6.152, 3.538, 7.202], [9.284, 3.527, 7.2], [3.02, 3.528, 7.2], [10.767, 6.296, 7.242], [4.614, 6.23, 7.274], [7.692, 6.23, 7.275], [7.716, 0.863, 7.292], [4.589, 0.863, 7.292], [1.538, 0.85, 7.329], [9.257, 5.333, 7.817], [12.277, 5.335, 7.815], [1.537, 2.632, 7.821], [6.152, 0.051, 7.865], [4.588, 2.687, 7.843], [7.716, 2.687, 7.846], [6.152, 5.294, 7.873], [4.609, 7.962, 7.914], [7.696, 7.963, 7.915], [9.548, 4.996, 9.639], [11.992, 5.006, 9.639], [4.425, 3.198, 9.666], [7.882, 3.2, 9.669], [6.155, 4.832, 9.727], [6.168, 0.779, 9.899], [1.545, 2.534, 10.018], [4.417, 7.525, 10.07], [7.925, 7.528, 10.067], [10.766, 6.417, 11.402], [3.938, 1.795, 11.553], [8.38, 1.784, 11.546], [6.176, 6.192, 11.697], [8.477, 4.692, 12.302], [3.87, 4.701, 12.246], [1.547, 0.774, 12.654], [6.162, 0.799, 12.86], [13.086, 7.342, 13.182], [8.468, 7.351, 13.172], [10.802, 3.438, 13.114], [6.162, 3.502, 13.324], [8.497, 2.105, 14.334], [10.759, 6.102, 14.274], [3.839, 2.091, 14.375], [6.183, 6.162, 14.411], [1.553, 0.814, 15.51], [3.836, 4.821, 15.11], [6.155, 0.787, 15.561], [8.488, 4.793, 15.254], [6.138, 3.483, 16.142], [8.47, 7.424, 16.223], [10.806, 3.482, 16.113], [13.085, 7.433, 16.202], [8.471, 2.153, 17.112], [10.765, 6.119, 17.14], [3.855, 2.056, 17.241], [6.174, 6.138, 17.197], [3.852, 4.774, 17.998], [1.527, 0.751, 18.248], [8.472, 4.803, 18.158], [6.18, 0.735, 18.28], [6.124, 3.44, 18.919], [8.456, 7.441, 19.221], [10.815, 3.44, 18.915], [13.092, 7.326, 19.169]]}, "structure_relaxed_in_r2scan": {"lattice_angstrom": [[9.23, 0.0, 0.0], [4.615, 7.993, 0.0], [0.758, 2.974, 35.28]], "species": ["Mg", "Mg", "Mg", "Mg", "Au", "Au", "Au", "Au", "Mg", "Mg", "Mg", "Mg", "Au", "Au", "Au", "Au", "Si", "Si", "Si", "Si", "Si", "Si", "Si", "Si", "Si", "C", "C", "C", "C", "C", "C", "C", "C", "C", "Si", "Si", "Si", "Si", "Si", "Si", "Si", "Si", "Si", "C", "C", "C", "C", "C", "C", "C", "C", "C", "Si", "Si", "Si", "Si", "Si", "Si", "Si", "Si", "Si", "C", "C", "C", "C", "C", "C", "C", "C", "C", "Si", "Si", "Si", "Si", "Si", "Si", "Si", "Si", "Si", "C", "C", "C", "C", "C", "C", "C", "C", "C", "Si", "Si", "Si", "Si", "Si", "Si", "Si", "Si", "Si", "C", "C", "C", "C", "C", "C", "C", "C", "C", "Si", "Si", "Si", "Si", "Si", "Si", "Si", "Si", "Si", "C", "C", "C", "C", "C", "C", "C", "C", "C", "Si", "Si", "Si", "Si", "Si", "Si", "Si", "Si", "Si", "C", "C", "C", "C", "C", "C", "C", "C", "C", "Si", "Si", "Si", "Si", "Si", "Si", "Si", "Si", "Si", "C", "C", "C", "C", "C", "C", "C", "C", "C", "Si", "Si", "Si", "Si", "Si", "Mg", "Mg", "Mg", "Mg", "Au", "Au", "Au", "Au", "Mg", "Mg", "Mg", "Mg", "Au", "Au", "Au", "Au", "Mg", "Mg", "Mg", "Mg", "Au", "Au", "Au", "Au", "Mg", "Mg", "Mg", "Mg", "Au", "Au", "Au", "Au", "Mg", "Mg", "Mg", "Mg", "Au", "Au", "Au", "Au"], "cartesian_positions_angstrom": [[12.321, 7.252, -15.471], [5.403, 3.108, -15.303], [10.001, 3.122, -15.323], [7.699, 7.186, -15.222], [3.085, 1.837, -14.5], [5.333, 5.757, -14.35], [10.079, 5.77, -14.331], [7.702, 2.138, -14.149], [5.513, 0.57, -13.317], [0.661, 0.569, -13.327], [3.093, 4.273, -13.192], [7.696, 5.0, -13.039], [12.33, 6.974, -12.828], [5.554, 3.262, -12.511], [9.846, 3.266, -12.513], [7.698, 7.849, -12.425], [12.307, 7.115, -10.461], [10.73, 4.387, -10.424], [4.649, 4.392, -10.428], [6.207, 7.135, -10.43], [9.172, 7.134, -10.428], [3.077, 1.7, -10.413], [6.119, 1.838, -10.401], [9.263, 1.841, -10.393], [7.692, 4.443, -10.354], [4.634, 6.211, -9.87], [10.746, 6.208, -9.872], [7.691, 0.919, -9.863], [3.075, 3.52, -9.832], [1.52, 0.9, -9.743], [4.63, 0.897, -9.742], [7.69, 6.218, -9.711], [9.216, 3.565, -9.67], [6.164, 3.565, -9.674], [4.627, 6.213, -7.926], [10.755, 6.216, -7.924], [7.692, 0.902, -7.913], [3.078, 3.542, -7.898], [1.529, 0.896, -7.858], [4.62, 0.895, -7.859], [7.69, 6.218, -7.842], [9.225, 3.556, -7.818], [6.154, 3.559, -7.822], [3.075, 5.331, -7.305], [10.778, 7.99, -7.279], [13.833, 7.987, -7.279], [3.074, 0.01, -7.243], [1.546, 2.669, -7.24], [4.607, 2.666, -7.238], [9.235, 5.338, -7.237], [6.145, 5.338, -7.234], [7.688, 2.658, -7.23], [-0.005, -0.002, -5.365], [1.543, 2.665, -5.347], [3.075, 5.329, -5.374], [3.075, 0.003, -5.347], [4.609, 2.666, -5.345], [6.148, 5.336, -5.343], [6.157, -0.004, -5.364], [7.692, 2.659, -5.342], [9.233, 5.336, -5.345], [7.691, 0.885, -4.726], [9.232, 3.554, -4.723], [10.773, 6.218, -4.73], [1.535, 0.888, -4.726], [3.075, 3.558, -4.725], [4.609, 6.219, -4.731], [4.618, 0.888, -4.727], [6.153, 3.554, -4.723], [7.692, 6.219, -4.72], [7.692, 0.888, -2.831], [9.23, 3.553, -2.831], [10.768, 6.217, -2.831], [1.538, 0.888, -2.831], [3.077, 3.553, -2.831], [4.615, 6.217, -2.831], [4.615, 0.888, -2.831], [6.153, 3.553, -2.831], [7.692, 6.217, -2.831], [6.153, 1.776, -2.204], [7.692, 4.441, -2.204], [9.23, 7.105, -2.204], [9.23, 1.776, -2.204], [10.768, 4.441, -2.204], [12.307, 7.105, -2.204], [3.077, 1.776, -2.204], [4.615, 4.441, -2.204], [6.153, 7.105, -2.204], [6.153, 1.776, -0.317], [7.692, 4.441, -0.317], [9.23, 7.105, -0.317], [9.23, 1.776, -0.317], [10.768, 4.441, -0.317], [12.307, 7.105, -0.317], [3.077, 1.776, -0.317], [4.615, 4.441, -0.317], [6.153, 7.105, -0.317], [0.0, 0.0, 0.307], [1.538, 2.664, 0.307], [3.077, 5.329, 0.307], [3.077, 0.0, 0.307], [4.615, 2.664, 0.307], [6.153, 5.329, 0.307], [6.153, 0.0, 0.307], [7.692, 2.664, 0.307], [9.23, 5.329, 0.307], [0.0, 0.0, 2.2], [1.538, 2.664, 2.2], [3.077, 5.329, 2.2], [3.077, 0.0, 2.2], [4.615, 2.664, 2.2], [6.153, 5.329, 2.2], [6.153, 0.0, 2.2], [7.692, 2.664, 2.2], [9.23, 5.329, 2.2], [6.153, 1.776, 2.831], [7.692, 4.441, 2.831], [9.23, 7.105, 2.831], [9.23, 1.776, 2.831], [10.768, 4.441, 2.831], [12.307, 7.105, 2.831], [3.077, 1.776, 2.831], [4.615, 4.441, 2.831], [6.153, 7.105, 2.831], [6.154, 1.759, 4.729], [7.693, 4.437, 4.718], [9.222, 7.109, 4.729], [9.242, 1.76, 4.725], [10.769, 4.448, 4.709], [12.316, 7.109, 4.729], [3.065, 1.761, 4.726], [4.615, 4.436, 4.718], [6.154, 7.098, 4.733], [7.702, 0.891, 5.361], [9.234, 3.551, 5.315], [10.768, 6.227, 5.334], [1.538, 0.866, 5.366], [3.073, 3.552, 5.316], [4.618, 6.199, 5.363], [4.605, 0.892, 5.363], [6.153, 3.539, 5.336], [7.69, 6.2, 5.363], [6.156, 3.532, 7.204], [9.285, 3.521, 7.184], [3.02, 3.52, 7.185], [10.769, 6.283, 7.221], [4.615, 6.221, 7.271], [7.691, 6.22, 7.27], [7.723, 0.852, 7.28], [4.582, 0.856, 7.282], [1.539, 0.837, 7.314], [9.262, 5.322, 7.812], [12.274, 5.321, 7.815], [1.536, 2.622, 7.805], [6.151, 0.035, 7.843], [4.586, 2.683, 7.853], [7.723, 2.677, 7.85], [6.153, 5.283, 7.896], [4.612, 7.953, 7.902], [7.695, 7.952, 7.905], [9.552, 4.999, 9.637], [11.972, 4.995, 9.636], [4.401, 3.193, 9.667], [7.922, 3.188, 9.663], [6.168, 4.776, 9.744], [6.152, 0.775, 9.842], [1.541, 2.506, 9.977], [4.402, 7.482, 10.028], [7.91, 7.485, 10.033], [10.751, 6.416, 11.387], [3.929, 1.736, 11.518], [8.36, 1.71, 11.498], [6.152, 6.189, 11.688], [8.488, 4.686, 12.278], [3.833, 4.702, 12.233], [1.545, 0.799, 12.621], [6.16, 0.826, 12.804], [13.087, 7.363, 13.212], [8.463, 7.358, 13.207], [10.798, 3.46, 13.32], [6.141, 3.562, 13.426], [8.485, 2.108, 14.319], [10.776, 6.155, 14.266], [3.851, 2.107, 14.366], [6.173, 6.228, 14.411], [1.566, 0.88, 15.466], [3.852, 4.855, 15.057], [6.173, 0.824, 15.489], [8.488, 4.853, 15.134], [6.159, 3.512, 16.208], [8.474, 7.454, 16.223], [10.792, 3.533, 16.153], [13.088, 7.465, 16.198], [8.499, 2.184, 17.098], [10.762, 6.153, 17.127], [3.855, 2.103, 17.214], [6.184, 6.169, 17.166], [3.855, 4.814, 17.995], [1.54, 0.78, 18.199], [8.461, 4.849, 18.15], [6.169, 0.774, 18.216], [6.102, 3.442, 19.005], [8.454, 7.502, 19.316], [10.811, 3.466, 18.964], [13.086, 7.382, 19.162]]}}], "notes_on_the_results": {"notes": ["the search could add or remove atoms at the chemical potentials given, as if from a reservoir, and the interface energy includes what that gained; had the two crystals been their only source, with pure elements left over, the same cells would give 2.22 J/m², or less if those elements reacted in turn"]}, "run_times": ["structure search with the learned potential PET-MAD, 2 runs (170 to 205 atoms): 653 to 781 s each on 16 vCPUs (AMD EPYC).", "r²SCAN relaxation in our DFT code, 2 runs (170 to 205 atoms): 181 to 258 s each on 16 vCPUs (Intel Xeon).", "r²SCAN single point in our DFT code (170 atoms): 801 s on 16 vCPUs (Intel Xeon).", "r²SCAN single point in our DFT code (205 atoms): 521 s on 16 vCPUs (Intel Xeon)."]}